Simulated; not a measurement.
{"formula": "K3Ce2TmS6", "space_group": "C2/m", "property": "band gap", "method": {"name": "HSE06, without phonons or spin–orbit coupling", "program": "our DFT code", "known_error": "We have no test on such magnets, and in our tests on 44 magnetic insulators of 3d metals HSE06 missed the measured gap by 0.7 eV on average."}, "notes": ["Whether the gap is direct is judged in the zone of the magnetic cell, which is twice as large as the crystal's primitive cell and folds its bands.", "Real 4f levels can lie within the gap, and absorb light below it.", "The remaining notes are on the crystal's structure and ground state.", "Tm is calculated as trivalent, with its 4f electrons held in the core, so their moment and levels are left out. Its PAW file is pslibrary's, regenerated with an added f projector that was set by agreement with VASP.", "r²SCAN leaves the 4f electron of trivalent Ce at the Fermi level, which can make an insulator a metal. A partly filled 4f shell has several states in r²SCAN, and a calculation can end in one that is up to 0.1 eV per atom above the lowest. Tm's empty 4f level may really lie below the conduction band, and narrow the gap.", "r²SCAN+rVV10 can choose the wrong magnetic order, or give one to a crystal that really has none."], "structure": {"cell": {"a": 7.158, "b": 12.398, "c": 7.643, "beta": 108.22}, "sites": [["K", "2a", 0, 0, 0], ["K", "4g", 0, 0.3318, 0], ["Ce", "4h", 0, 0.1665, 0.5], ["Tm", "2d", 0, 0.5, 0.5], ["S", "4i", 0.2493, 0, 0.7069], ["S", "8j", 0.2289, 0.34, 0.7069]], "relaxed_in": "r²SCAN+rVV10", "starting_structure": "a calculated one from the Alexandria database"}, "values": {"band_gap_eV": 3.01, "gap_type": "direct", "least_direct_gap_eV": 3.01}, "ground_state": {"method": "r²SCAN+rVV10", "program": "our DFT code", "energy_above_hull_meV_per_atom": 9, "band_gap_eV": 0.85, "magnetic_order_without_the_4f_moments_of_Tm": "antiferromagnetic"}, "run_times": {"this_property": ["Our DFT code, HSE06 single point with band energies (24 atoms, 12 k-points, bands at 6 k-points, spin-polarised): 7.8 min on 32 vCPUs (AMD EPYC)."]}}